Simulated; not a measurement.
{"material": "amorphous Ga₂Sr₂O₅ on Si", "family": "amorphous insulators on silicon, germanium and other cubic channels", "design": {"channel": "Si", "host": "Ga", "guest": "Sr", "share": 0.5, "nitrogen": 0}, "what": "one cell of amorphous Ga₂Sr₂O₅", "formula": "Ga24Sr24O60", "method": "Quenched from the melt with the learned potential PET-MAD, which also gave the vibrations, and relaxed with its cell in r²SCAN (our DFT code). The gap with vibrations is from one snapshot, so its difference from the gap at rest is noisy. A gap is at Γ. It passes over one filled level for every 20 anions, and up to as many empty ones that are spread over fewer than ten atoms. The optical permittivity is from r²SCAN in VASP.", "check_against_measurements": {"summary": "This method failed its check, against internal photoemission from one group on 12 channels and photoemission from seven groups on silicon. Between channels, a change in the insulator's conduction edge over the channel's valence edge was 0.68 eV off (root mean square), where 0.5 was allowed and predicting no change gives 0.70. A change of insulator was 0.69 eV off for electrons, against 0.64, and 0.87 for holes, against 0.92. Without silica, both were about twice as far off as predicting no change. Against internal photoemission, the conduction edges of insulators other than silica lay 0.5 eV too low on silicon, on average, and 0.5 eV too high on germanium. Barriers for holes were 0.7 eV too high on average, and Al₂O₃'s and HfO₂'s on silicon 0.9 to 2.3 eV too high. Nine of the alloy channels weren't compared, SiGe among them. The channel's gap, which the barrier for electrons subtracts, is unchecked, as are the density, the permittivity and the bonds.", "properties": {}}, "caveats": ["By our own rule, a cell is partly crystallised if its cations' strongest Bragg peak is over half a perfect crystal's. Glassy ones have 0.15 to 0.4 of it, and some lie between.", "The hybrid's gaps of these glasses can miss those of real films by about 2 eV either way. Silica's is 9.9 eV against a measured 8.9 (Afanas'ev and Stesmans, 2000)."], "quench_ps": 14.4, "partly_crystallised": false, "density_g_cm3": 4.47, "optical_permittivity_zz": 3.11, "gap_ev": {"r2scan": 3.268, "hse06": 4.299, "dielectric_dependent_pbe0": 5.698, "dielectric_dependent_pbe0_with_vibrations": 5.417}, "cations": {"Ga": {"anions_around": 4.042, "median_bond_angstrom": 1.855}, "Sr": {"anions_around": 5.792, "median_bond_angstrom": 2.546}}, "largest_force_left_ev_angstrom": 0.031, "structure_from_learned_potential": {"lattice_angstrom": [[12.126, 0.0, 0.0], [0.0, 12.126, 0.0], [0.0, 0.0, 12.126]], "sites_fractional": [["Ga", 0.3684, 0.6054, 0.1181], ["O", 0.3381, 0.0978, 0.1312], ["O", 0.1944, 0.6968, 0.8199], ["Ga", 0.7305, 0.0446, 0.6292], ["Sr", 0.5424, 0.6069, 0.8621], ["O", 0.2828, 0.2506, 0.3053], ["O", 0.1608, 0.438, 0.4674], ["Sr", 0.5951, 0.2571, 0.5536], ["O", 0.4197, 0.7672, 0.8386], ["O", 0.5584, 0.3886, 0.8853], ["O", 0.6928, 0.9629, 0.9096], ["O", 0.9566, 0.2321, 0.6137], ["O", 0.3515, 0.7847, 0.3355], ["O", 0.8366, 0.3441, 0.0756], ["Sr", 0.8534, 0.5513, 0.9095], ["Ga", 0.2812, 0.8999, 0.4225], ["Sr", 0.7202, 0.4855, 0.1701], ["O", 0.3134, 0.5167, 0.2246], ["Ga", 0.2894, 0.7685, 0.9177], ["Ga", 0.0222, 0.1387, 0.9525], ["O", 0.0743, 0.2339, 0.0564], ["Ga", 0.4818, 0.3944, 0.013], ["Ga", 0.365, 0.1253, 0.282], ["Sr", 0.2573, 0.2663, 0.511], ["Sr", 0.7217, 0.2691, 0.9025], ["Sr", 0.7762, 0.7743, 0.6388], ["O", 0.108, 0.0688, 0.8481], ["Sr", 0.2521, 0.6166, 0.388], ["O", 0.0809, 0.4637, 0.0434], ["O", 0.6968, 0.3549, 0.3869], ["O", 0.9167, 0.7613, 0.987], ["O", 0.3633, 0.2975, 0.9919], ["Ga", 0.8777, 0.1691, 0.7217], ["Ga", 0.6031, 0.7655, 0.1199], ["O", 0.7368, 0.5898, 0.3343], ["Sr", 0.5219, 0.9487, 0.804], ["O", 0.9023, 0.1783, 0.8701], ["O", 0.1716, 0.825, 0.4921], ["O", 0.269, 0.7056, 0.0603], ["Sr", 0.57, 0.9735, 0.4455], ["Ga", 0.4624, 0.5106, 0.5507], ["O", 0.5396, 0.8974, 0.0885], ["Ga", 0.0582, 0.6776, 0.7456], ["Ga", 0.2486, 0.0151, 0.8648], ["Sr", 0.2297, 0.357, 0.1375], ["Sr", 0.0059, 0.7195, 0.4727], ["O", 0.7858, 0.5486, 0.5682], ["Ga", 0.7087, 0.5137, 0.695], ["O", 0.6385, 0.9269, 0.6415], ["O", 0.566, 0.1437, 0.0324], ["Sr", 0.4508, 0.3935, 0.3183], ["Ga", 0.045, 0.4561, 0.3577], ["Ga", 0.7403, 0.7404, 0.3469], ["O", 0.4002, 0.5259, 0.9938], ["Ga", 0.774, 0.4813, 0.4319], ["O", 0.4898, 0.682, 0.1841], ["O", 0.3783, 0.0966, 0.879], ["O", 0.9354, 0.1024, 0.2829], ["O", 0.8728, 0.0138, 0.6836], ["O", 0.3333, 0.5843, 0.5867], ["O", 0.7397, 0.7885, 0.1959], ["O", 0.4333, 0.15, 0.6354], ["O", 0.2754, 0.9562, 0.7261], ["O", 0.5989, 0.793, 0.3737], ["O", 0.9786, 0.796, 0.7019], ["O", 0.5508, 0.3752, 0.1453], ["O", 0.7919, 0.4114, 0.7697], ["O", 0.3919, 0.9222, 0.5278], ["O", 0.7184, 0.6415, 0.7771], ["Sr", 0.9551, 0.4302, 0.6458], ["Sr", 0.6469, 0.2119, 0.2223], ["O", 0.0661, 0.6015, 0.3176], ["Sr", 0.8878, 0.9236, 0.8803], ["Sr", 0.346, 0.8902, 0.1481], ["Sr", 0.0601, 0.6454, 0.1177], ["O", 0.0136, 0.5484, 0.8072], ["O", 0.2094, 0.0796, 0.5348], ["Sr", 0.4027, 0.2899, 0.7773], ["Sr", 0.3043, 0.769, 0.6554], ["O", 0.4735, 0.5749, 0.41], ["O", 0.2321, 0.3921, 0.7079], ["O", 0.0469, 0.3478, 0.2489], ["O", 0.7324, 0.0458, 0.1536], ["O", 0.2731, 0.0007, 0.3096], ["O", 0.6707, 0.665, 0.0273], ["O", 0.7188, 0.1764, 0.7132], ["Ga", 0.2076, 0.4986, 0.6053], ["Ga", 0.3342, 0.0408, 0.6095], ["O", 0.7149, 0.106, 0.4903], ["O", 0.9191, 0.4256, 0.4364], ["Sr", 0.8732, 0.22, 0.4309], ["O", 0.8764, 0.583, 0.1176], ["Ga", 0.4144, 0.1539, 0.0152], ["O", 0.9675, 0.0241, 0.0454], ["Ga", 0.4837, 0.7075, 0.3405], ["Ga", 0.984, 0.3586, 0.1025], ["Sr", 0.1206, 0.1287, 0.2302], ["Ga", 0.6382, 0.0059, 0.04], ["O", 0.2546, 0.9067, 0.9683], ["O", 0.5588, 0.4958, 0.6653], ["O", 0.5026, 0.1415, 0.3362], ["O", 0.8312, 0.7964, 0.4478], ["Ga", 0.8146, 0.7148, 0.0826], ["Sr", 0.0735, 0.9846, 0.6427], ["O", 0.1034, 0.6092, 0.6112], ["Sr", 0.1897, 0.4954, 0.8816], ["Ga", 0.8783, 0.0499, 0.1602], ["O", 0.431, 0.3679, 0.5145]]}, "structure_after_r2scan": {"lattice_angstrom": [[11.99, 0.27, -0.552], [0.27, 11.981, 0.132], [-0.552, 0.132, 12.28]], "sites_fractional": [["Ga", 0.3717, 0.5999, 0.1084], ["O", 0.3523, 0.1181, 0.1328], ["O", 0.1982, 0.6871, 0.8176], ["Ga", 0.7397, 0.048, 0.6644], ["Sr", 0.5511, 0.6038, 0.86], ["O", 0.3033, 0.255, 0.3176], ["O", 0.1458, 0.4555, 0.4759], ["Sr", 0.581, 0.2309, 0.5371], ["O", 0.4172, 0.7713, 0.8326], ["O", 0.5859, 0.3779, 0.9084], ["O", 0.6858, 0.9789, 0.9168], ["O", 0.9481, 0.2385, 0.6208], ["O", 0.3559, 0.7812, 0.3126], ["O", 0.8432, 0.2822, 0.115], ["Sr", 0.8806, 0.4764, 0.9], ["Ga", 0.2998, 0.8886, 0.4057], ["Sr", 0.7161, 0.4653, 0.159], ["O", 0.3061, 0.5161, 0.2078], ["Ga", 0.292, 0.7679, 0.9109], ["Ga", 0.0194, 0.1595, 0.9564], ["O", 0.0771, 0.2103, 0.0924], ["Ga", 0.4861, 0.3908, 0.0104], ["Ga", 0.3787, 0.1249, 0.2866], ["Sr", 0.264, 0.2869, 0.5123], ["Sr", 0.7202, 0.2043, 0.9281], ["Sr", 0.7803, 0.7477, 0.6444], ["O", 0.1158, 0.1096, 0.8565], ["Sr", 0.2512, 0.6212, 0.3733], ["O", 0.0718, 0.4333, 0.0303], ["O", 0.6813, 0.3445, 0.3906], ["O", 0.9278, 0.7501, 0.0158], ["O", 0.3613, 0.3056, 0.9703], ["Ga", 0.8539, 0.2299, 0.7335], ["Ga", 0.6067, 0.7532, 0.1204], ["O", 0.7157, 0.5794, 0.3182], ["Sr", 0.5186, 0.9465, 0.7995], ["O", 0.9157, 0.2581, 0.8781], ["O", 0.1879, 0.8138, 0.4569], ["O", 0.2733, 0.712, 0.0525], ["Sr", 0.5923, 0.9526, 0.4647], ["Ga", 0.4584, 0.5187, 0.5531], ["O", 0.5413, 0.891, 0.087], ["Ga", 0.0525, 0.6796, 0.7506], ["Ga", 0.2492, 0.0289, 0.8551], ["Sr", 0.2401, 0.3289, 0.1346], ["Sr", 0.0085, 0.7466, 0.45], ["O", 0.7589, 0.5461, 0.5578], ["Ga", 0.7033, 0.499, 0.6866], ["O", 0.6606, 0.9199, 0.6653], ["O", 0.5662, 0.1422, 0.0403], ["Sr", 0.4621, 0.4033, 0.3205], ["Ga", 0.0308, 0.4687, 0.3567], ["Ga", 0.7393, 0.7296, 0.3387], ["O", 0.4077, 0.5293, 0.9838], ["Ga", 0.754, 0.4754, 0.4264], ["O", 0.5005, 0.6627, 0.1791], ["O", 0.3859, 0.0949, 0.8754], ["O", 0.932, 0.1174, 0.2897], ["O", 0.8755, 0.0591, 0.7444], ["O", 0.3283, 0.6005, 0.5739], ["O", 0.7533, 0.7642, 0.1905], ["O", 0.412, 0.1547, 0.6258], ["O", 0.2528, 0.9776, 0.7121], ["O", 0.5984, 0.798, 0.3477], ["O", 0.9614, 0.8024, 0.7264], ["O", 0.5403, 0.3658, 0.1519], ["O", 0.8037, 0.3845, 0.7262], ["O", 0.39, 0.926, 0.5306], ["O", 0.734, 0.6094, 0.7838], ["Sr", 0.9633, 0.4408, 0.623], ["Sr", 0.64, 0.1946, 0.23], ["O", 0.0511, 0.6124, 0.3099], ["Sr", 0.8826, 0.9092, 0.895], ["Sr", 0.3418, 0.9019, 0.1352], ["Sr", 0.0696, 0.6211, 0.1105], ["O", 0.0186, 0.5394, 0.7943], ["O", 0.1823, 0.1045, 0.5123], ["Sr", 0.4341, 0.2995, 0.7652], ["Sr", 0.2799, 0.7796, 0.652], ["O", 0.4778, 0.5806, 0.4156], ["O", 0.2493, 0.4082, 0.7023], ["O", 0.0603, 0.3585, 0.26], ["O", 0.7451, 0.0475, 0.1557], ["O", 0.2864, 0.0045, 0.3042], ["O", 0.6675, 0.6565, 0.0235], ["O", 0.69, 0.1869, 0.7228], ["Ga", 0.2053, 0.5222, 0.6057], ["Ga", 0.3121, 0.0472, 0.5917], ["O", 0.7325, 0.09, 0.517], ["O", 0.9058, 0.4273, 0.4229], ["Sr", 0.8604, 0.2155, 0.4383], ["O", 0.8776, 0.5381, 0.0983], ["Ga", 0.415, 0.1587, 0.0088], ["O", 0.9237, 0.0621, 0.0177], ["Ga", 0.4907, 0.7007, 0.3269], ["Ga", 0.9883, 0.3428, 0.1197], ["Sr", 0.123, 0.1394, 0.3043], ["Ga", 0.6418, 0.9972, 0.0522], ["O", 0.2515, 0.9109, 0.9495], ["O", 0.5484, 0.4959, 0.6796], ["O", 0.5184, 0.1227, 0.3556], ["O", 0.8173, 0.783, 0.4549], ["Ga", 0.8182, 0.6831, 0.076], ["Sr", 0.0517, 0.0595, 0.6638], ["O", 0.0955, 0.6354, 0.6097], ["Sr", 0.2018, 0.476, 0.8805], ["Ga", 0.88, 0.1158, 0.1476], ["O", 0.4351, 0.3764, 0.5133]]}, "run_times": ["r²SCAN and HSE06 on the channel's crystal in our DFT code (8 atoms): 26 s on 16 vCPUs (Intel Xeon).", "melt, quench and vibrations of the glass with PET-MAD, 6 runs (108 atoms): 1,003 to 1,596 s each on 4 vCPUs (AMD EPYC, Intel Xeon).", "r²SCAN relaxation of the glass in our DFT code, 6 runs (108 atoms): 214 to 1,415 s each on 16 vCPUs (Intel Xeon).", "levels of the glass in our DFT code, once with HSE06 and twice with dielectric-dependent PBE0, 6 runs (108 atoms): 373 to 773 s each on 16 vCPUs (AMD EPYC, Intel Xeon).", "melt and quench of the insulator on the channel with PET-MAD, 10 runs (230 atoms): 695 to 1,423 s each on 16 vCPUs (AMD EPYC, Intel Xeon).", "r²SCAN relaxation of the stack in our DFT code, 10 runs (230 atoms): 183 to 708 s each on 16 vCPUs (AMD EPYC, Intel Xeon)."]}